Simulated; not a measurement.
{"formula": "La12Co6Bi", "space_group": "Im-3", "property": "magnetic moments under pressure", "method": {"name": "r²SCAN, from cells of slightly less and more volume with the shape and atoms relaxed, at 0 K", "program": "dft", "known_error": "In our tests of r²SCAN on three strongly magnetic metals, the net moment's fall with pressure was within 12% of the measured one in two of them, but three times too small in YFe₂, and in 29 crystals whose d ln m/d ln V was 1 or more, another meta-GGA found no magnetic order in half, and typically differed by a factor of two in the rest."}, "notes": ["The values leave out spin–orbit coupling.", "The remaining notes are on the crystal's structure and ground state.", "r²SCAN puts the magnetic metals Cr, Fe and Co too low in energy beside many of their compounds, so one that has been made can seem unstable, most of all where that element is among its competing phases.", "r²SCAN can give a metal moments that are too large, or that the real one lacks, and can choose the wrong order."], "caution": "Some of these results are doubtful; see the notes after them.", "structure": {"cell": {"a": 10.235}, "sites": [["La", "24g", 0, 0.1936, 0.3132], ["Co", "12e", 0.1111, 0, 0.5], ["Bi", "2a", 0, 0, 0]], "relaxed_in": "r²SCAN", "starting_structure": "a calculated one from the Alexandria database"}, "values": {"log_moment_slope_with_log_volume": 3.73, "hydrostatic_bulk_modulus_GPa": 38.1}, "ground_state": {"method": "r²SCAN", "program": "dft", "energy_above_hull_meV_per_atom": 64, "magnetic_order": "ferrimagnetic"}, "notes_on_the_results": {"notes": ["With 2% less and more volume (steps of 0.02 in ln V), and the shape and atoms relaxed, in the same magnetic order, the pressure changes by +0.79 and −0.73 GPa, which is a bulk modulus of 38.1 GPa.", "The integral of the spin density's size, which is 0.44 μB per atom, changes by −7.35% when squeezed and by +7.58% when stretched, so d ln m/d ln V is 3.73. The net moment changes by 0.000 and −0.001 μB per formula unit.", "Its elastic constants didn't settle whether the structure is mechanically stable, and these results are for it with its symmetry kept.", "The remaining notes are on the crystal's structure and ground state.", "A non-collinear magnetic order, of which none was calculated, is likely to be lower."]}, "run_times": {"this_property": ["r²SCAN relaxation in a fixed cell, 6 runs (19 atoms, 6×6×6 k-mesh, spin-polarised): from 90 s (1 step) to 4.1 min (4 steps) on 16 vCPUs (AMD EPYC), summing to 18 min."]}}